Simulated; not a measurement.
{"formula": "CaV4O10", "space_group": "Pmm2", "property": "band gap", "method": {"name": "HSE06, without phonons or spin–orbit coupling", "program": "dft", "known_error": "In our tests on seven magnetic oxides of Ti or V, HSE06's gap was 0.9 to 2.2 eV wider than the measured one."}, "notes": ["Whether the gap is direct is judged in the zone of the magnetic cell, which is twice as large as the crystal's primitive cell and folds its bands.", "HSE06 can hold up moments and open a false gap in a compound that is really a metal, as many with one d electron or a mixed valence are.", "The remaining notes are on the crystal's structure and ground state.", "r²SCAN+U can choose the wrong magnetic order, or give one to a crystal that really has none.", "A U can give moments to a compound with one d electron that really has none, as it does the metal SrVO₃, and VO₂, whose ions really pair.", "With a U, an order of the d orbitals can distort a crystal far more than it really does."], "caution": "The crystal's structure or ground state is in some doubt; see the notes after the results.", "structure": {"cell": {"a": 3.578, "b": 11.288, "c": 4.811}, "sites": [["Ca", "1a", 0, 0, 0], ["V", "2g", 0, 0.3491, 0.2209], ["V", "2h", 0.5, 0.1553, 0.4619], ["O", "1b", 0, 0.5, 0.3258], ["O", "1c", 0.5, 0, 0.31], ["O", "2g", 0, 0.1768, 0.3202], ["O", "2g", 0, 0.35, 0.8939], ["O", "2h", 0.5, 0.1276, 0.798], ["O", "2h", 0.5, 0.3217, 0.3333]], "relaxed_in": "r²SCAN+U (U = 1 eV on V)", "starting_structure": "a calculated one from the Alexandria database"}, "values": {"band_gap_eV": 1.65, "gap_type": "indirect", "least_direct_gap_eV": 1.7, "sizes_of_the_largest_moments_within_atomic_spheres_μB": {"V": 0.7}}, "ground_state": {"method": "r²SCAN+U", "program": "dft", "energy_above_hull_meV_per_atom": 39, "band_gap_eV": 0.32, "magnetic_order": "antiferromagnetic"}, "notes_on_the_results": {"notes": ["The remaining notes are on the crystal's structure and ground state.", "The crystal's relaxation began in space group Amm2 with 15 atoms in the primitive cell, and didn't keep that symmetry.", "Learned potentials relaxed some other structures of this formula and put them higher, and DFT didn't calculate them, so one may still be lower."]}, "run_times": {"this_property": ["HSE06 single point with band energies (30 atoms, 18 k-points, bands at 8 k-points, spin-polarised): 2.5 min on 16 vCPUs (AMD EPYC)."]}}